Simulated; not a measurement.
{"formula": "CaSc2O4", "space_group": "Cmcm", "property": "lattice thermal conductivity", "of": {"temperature_K": 300}, "method": {"name": "the phonons' Boltzmann equation with three-phonon, four-phonon and isotope scattering, and wave-like tunnelling between branches, on forces from r²SCAN", "program": "The DFT code, phono3py 4.13 and FourPhonon 1.3, with our own scripts for the force constants", "known_error": "In our test of r²SCAN near 300 K on 44 crystals that are bonded in three dimensions, it lay typically 13% above single crystals' measured values and 50% above polycrystals', and one in ten was off by a factor of 2."}, "notes": ["The crystal is taken as perfectly ordered, and any mixing of its elements on one kind of site, as in a solid solution, would usually lower the conductivity, and greatly if their masses differ widely.", "The conductivity is a mean over directions, for the perfect lattice as it is at 0 K, whether or not that survives to this temperature.", "The force constants were fitted to the forces in 100 randomly displaced supercells, with Born charges found by perturbation theory with r²SCAN.", "The strongest bonds set the cubic forces' share, which says little of a loosely held atom.", "The carriers' medians are weighted by the heat that each mode carries, and that of the free path needn't be the product of the other two. These medians follow whichever modes still carry the heat, so more scattering can raise them.", "Branches are counted from the lowest at each wavevector.", "The phonons' mesh has 650 wavevectors, and a listed mode's share of the heat is that of all its equivalent wavevectors together. The modes nearest Γ also stand for the longer waves that the mesh misses, so their shares, and those of the lowest frequencies, depend on the mesh.", "Tunnelling between branches is in the conductivity, and is left out of the shares of the heat and of the medians.", "The grains' walls are taken to scatter every phonon. The values by axis within one grain have the bulk crystal's tunnelling.", "An element's sites are numbered in the order in which the structure lists them.", "Wavevectors q are in the reciprocal axes of the conventional cell.", "The remaining notes are on the crystal's structure and ground state.", "The gap in r²SCAN is typically 20 to 30% too narrow, by our tests."], "structure": {"cell": {"a": 3.111, "b": 10.277, "c": 10.363}, "sites": [["Ca", "4c", 0, 0.1121, 0.25], ["Sc", "8f", 0, 0.3663, 0.0724], ["O", "4a", 0, 0, 0], ["O", "4c", 0, 0.4505, 0.25], ["O", "8f", 0, 0.2657, 0.61]], "relaxed_in": "r²SCAN", "starting_structure": "a calculated one from the Alexandria database"}, "values": {"conductivity_W_per_m_K": 11, "conductivity_by_axis_W_per_m_K": {"a": 14, "b": 10, "c": 8.6}, "isotopically_pure_conductivity_W_per_m_K": 11, "conductivity_in_100_nm_grains_W_per_m_K": 7.7, "conductivity_by_axis_within_one_100_nm_grain_W_per_m_K": {"a": 11, "b": 6.6, "c": 5.3}, "frequency_below_which_heat_is_carried_in_100_nm_grains_cm-1": {"50%": 149, "90%": 315}, "percent_of_heat_by_the_lowest_three_branches_in_100_nm_grains": 40, "lattice_thermal_diffusivity_mm2_per_s": 4.0, "isochoric_heat_capacity_MJ_per_m3_K": 2.74, "heat_carriers": {"median_free_path_nm": 25, "median_speed_km_per_s": 4.2, "median_lifetime_ps": 5.5, "percent_of_heat_capacity_that_carries_half_the_heat": 1.3}, "frequency_below_which_heat_is_carried_cm-1": {"50%": 109, "90%": 281}, "percent_of_heat_by_frequency_cm-1": {"0 to 50": 9, "50 to 100": 38, "100 to 150": 17, "150 to 200": 14, "200 to 250": 10, "250 to 300": 5, "300 to 350": 3, "over 350": 5}, "percent_of_heat_by_branch": {"1": 13, "2": 23, "3": 19, "4": 6, "5": 7, "6": 2, "7 to 42": 30}, "modes_that_carry_the_most_heat": [{"branch": 3, "at": "q = (0, 1/5, 0)", "equivalent_wavevectors": 2, "frequency_cm-1": 57, "speed_km_per_s": 8.7, "lifetime_ps": 40, "percent_of_heat": 3.6}, {"branch": 3, "at": "q = (0, 0, 1/5)", "equivalent_wavevectors": 2, "frequency_cm-1": 52, "speed_km_per_s": 8.1, "lifetime_ps": 43, "percent_of_heat": 3.4}, {"branch": 2, "at": "q = (1/13, 1/5, 1/5)", "equivalent_wavevectors": 8, "frequency_cm-1": 68, "speed_km_per_s": 5.4, "lifetime_ps": 24, "percent_of_heat": 3.0}, {"branch": 3, "at": "q = (0, 1/5, 1/5)", "equivalent_wavevectors": 4, "frequency_cm-1": 80, "speed_km_per_s": 8.4, "lifetime_ps": 19, "percent_of_heat": 2.9}, {"branch": 2, "at": "q = (1/13, 1/5, 0)", "equivalent_wavevectors": 4, "frequency_cm-1": 57, "speed_km_per_s": 5.5, "lifetime_ps": 30, "percent_of_heat": 2.4}, {"branch": 2, "at": "q = (0, 1/5, 1/5)", "equivalent_wavevectors": 4, "frequency_cm-1": 40, "speed_km_per_s": 4.2, "lifetime_ps": 60, "percent_of_heat": 2.4}, {"branch": 2, "at": "q = (1/13, 0, 1/5)", "equivalent_wavevectors": 4, "frequency_cm-1": 52, "speed_km_per_s": 5.3, "lifetime_ps": 26, "percent_of_heat": 1.9}, {"branch": 3, "at": "q = (1/13, 0, 0)", "equivalent_wavevectors": 2, "frequency_cm-1": 77, "speed_km_per_s": 9.1, "lifetime_ps": 10, "percent_of_heat": 1.4}], "heat_capacity_weighted_anharmonic_linewidth_percent_of_frequency": 1.6, "cubic_forces_at_classical_thermal_displacements_percent_of_harmonic": 14, "four_phonon_percent_of_heat_carrying_phonons_scattering": 9, "tunnelling_percent_of_conductivity": 5}, "ground_state": {"method": "r²SCAN", "program": "dft", "energy_above_hull_meV_per_atom": 16, "magnetic_order": "none"}, "notes_on_the_results": {"notes": ["The conductivity would be 11% higher without four-phonon scattering, and 1% lower in the relaxation-time approximation.", "Our own correction for the longest sound waves, which phono3py's mesh samples poorly, gives 11% of the conductivity.", "Tunnelling isn't calculated again for the mean values without four-phonon scattering, with one isotope of each element and in grains, but is held at 0.56 W/(m K).", "By the fitted force constants, the lowest optical mode at Γ is 88 cm⁻¹, moving the atoms mostly along a, with 76% of its kinetic energy on Sc and 24% on O (17% on O3); and the lowest mode of the waves that double the cell, at q = (0, 0, 1/2), is 59 cm⁻¹, moving the atoms mostly along a, with 56% of its kinetic energy on Sc, 30% on O (17% on O3) and 15% on Ca.", "A separate calculation of its harmonic spectrum, by frozen waves, found no imaginary mode at its own wavevectors.", "The remaining notes are on the crystal's structure and ground state.", "The crystal lies 16 meV per atom above another structure of this formula, a measured one (COD 1528585) in space group Pnma."]}, "run_times": {"this_property": ["Drawing of randomly displaced supercells: 2 s on 4 vCPUs (Intel Xeon).", "r²SCAN single point, 64 runs: from 16 s (70 atoms, 2 k-points) to 34 s (70 atoms, 4 k-points) on 4 vCPUs (AMD EPYC), summing to 27 min.", "r²SCAN single point, 40 runs: from 9 s (56 atoms, 2×2×2 k-mesh) to 21 s (70 atoms, 2×2×2 k-mesh) on 16 vCPUs (AMD EPYC), summing to 8.8 min.", "r²SCAN DFPT permittivity and Born charges with their ground state (14 atoms, 80 k-points, further k-points of its own for the field's response): 12 s on 16 vCPUs (AMD EPYC).", "phono3py and FourPhonon, phonon Boltzmann transport with three-phonon scattering and randomly sampled four-phonon processes, after a fit of force constants to given forces (14 atoms, 650 three-phonon q-points): 5.0 min on 16 vCPUs (AMD EPYC).", "Together these used 5.5 vCPU-hours."]}}